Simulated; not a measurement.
{"step": "POF3* → PF3* + O*", "face": "Mo(110)", "about": "Part of a network of reactions for the thermal atomic layer deposition of Mo on itself. The slab was cut from the crystal at rev-vdW-DF2's lattice (a = 3.149 Å), and is 6.7 Å thick, with its lowest 50% of atoms held. In rev-vdW-DF2's tests of this slab with Cl, CO and an adatom, a finer k-mesh than the energies' moved an energy of adsorption by up to 0.03 eV (1.5%), a wider cell (where the site was the same) by 0.02 eV (0.8%), and more held layers by 0.02 eV (0.9%), where the percentages are of those energies' mean size. ", "method": "Plane-wave PAW DFT in our DFT code. rev-vdW-DF2 made the structures and vibrations, from starts that learned potentials proposed, and r²SCAN+rVV10, optB88-vdW and RPBE are single points on those structures. optB88-vdW is close kin to rev-vdW-DF2, so their agreement shows little, and RPBE has no dispersion, so it binds large fragments too weakly. A star marks what is adsorbed. Each fragment is alone in its cell on a clean face, where a film that grows is crowded and rough. Energies are electronic, with no zero-point energy unless they say so. The slab is Mo64, with its lowest 32 atoms held, in a cell of 1.12 nm² by 22.5 Å, with a dipole correction. Its k-mesh is 2×2 shifted for structures and 3×3 for energies, which are extrapolated from a Gaussian smearing of 0.2 eV. Each energy had a search for lower electronic states. rev-vdW-DF2's also tested for a magnet, and the other methods have spin only where it found one. Wavenumbers are with the slab held still, so by the reduced mass the stretch of a bond to one of its atoms is too low, by up to about half where that atom is much the lighter. Reactants and products are each at their lowest found, and apart, from runs that aren't among those timed here. Free molecules and solids were relaxed in rev-vdW-DF2 too, in cells and meshes of their own, and each method has one cutoff for them and the slab. Atoms count as bonded within 1.22 times the sum of their covalent radii plus 0.1 Å, and hollows of different stacking aren't told apart.", "search": "The learned potential PET-MAD began 18 scans and 40 guesses with the bonds half made, and refined the lowest, which it also tried at 24 other places. Another learned potential climbed from 32 copies of the lowest tops. DFT tried 1 of the lowest paths, and a lower one may exist. Moves between sites and conformers are taken to be faster than the step. One calculator jumped between all these structures, which is the likely cause of any warning on its trajectory's energy.", "known_errors": ["Against 15 barriers of small molecules on Ru, Rh, Ir and NiAl, derived from measurements (three are those of functionals that match molecular beams, one of them RPBE), the mean absolute error was 0.41 eV (46% of the mean size) in rev-vdW-DF2, 0.50 (55%) in r²SCAN+rVV10, 0.35 (39%) in optB88-vdW and 0.16 (18%) in RPBE. On average rev-vdW-DF2 put the 7 from the gas 0.56 eV (77%) too low, the 5 splittings on the surface 0.29 eV (31%) too low and the 3 recombinations 0.28 eV (22%) too high. In rev-vdW-DF2, 29 differences between them of over 0.2 eV (0.87 on average) were 58% off, and 86% had the right sign. So rev-vdW-DF2 missed our pass mark (0.2 eV and 25%, with differences under 50% off and 85% right in sign). RPBE met it. Trends between faces are barely tested. No measured case had a halogen, a precursor or a large ligand, or was on Mo or a silicide.", "A random 162 steps were searched again on PET-MAD alone, about three times as hard and from another seed. In rev-vdW-DF2 its top was over 0.1 eV lower (about 14% of a typical barrier) in 24, and that much higher in 11. Only 10 of the lower ones were converged saddles that lead to the products, and those were at most 0.5 eV lower.", "As a test of the program alone, VASP made r²SCAN+rVV10 single points on the same structures for 1099 steps of smaller fragments without spin. Its barriers differed from our DFT code's by a mean 0.004 eV (0.6% of their mean size), and by at most 0.03."], "outcome": "The top is a saddle that was converged on DFT's forces, with a negative curvature along its mode. DFT relaxations from its two sides gave the structures before and after it. Those could stop at 0.05 eV/Å, so either may be a shelf and no true minimum.", "top_above_the_reactants_eV": {"rev-vdW-DF2": 0.05, "r²SCAN+rVV10": 0.06, "optB88-vdW": 0.05, "RPBE": 0.01, "range": "0.05 eV, of values near zero (0.01 eV without RPBE)"}, "top_above_the_free_molecule_eV": {"rev-vdW-DF2": -1.71, "r²SCAN+rVV10": -1.84, "optB88-vdW": -1.74, "RPBE": -0.7, "range": "1.14 eV, 76% of their mean size (0.13 eV without RPBE)", "signs": "agree"}, "reaction_energy_eV": {"rev-vdW-DF2": -1.27, "r²SCAN+rVV10": -1.25, "optB88-vdW": -1.28, "RPBE": -1.4, "range": "0.15 eV, 12% of their mean size (0.03 eV without RPBE)", "signs": "agree"}, "rates": {"about": "By transition-state theory, at kT/h over the highest in free energy of the top and the two sides, with no tunnelling, diffusion or count of equivalent paths. Where two fragments meet, a constant is per site, and is to be multiplied by both coverages. The adsorbate's atoms vibrate harmonically on a rigid slab, with imaginary modes and those under 50 cm⁻¹ raised to that, which understates the entropy of what is loosely bound.", "°C": [200, 300, 400], "forward": {"rev-vdW-DF2_zero_point_change_to_the_top_eV": -0.01, "rev-vdW-DF2_prefactor_over_the_top_at_300_°C_per_s": "2.9e+12", "log10_rate_constant_per_s": {"rev-vdW-DF2": [12.1, 12.2, 12.2], "r²SCAN+rVV10": [11.9, 12.0, 12.1], "optB88-vdW": [12.1, 12.2, 12.2], "RPBE": [12.5, 12.5, 12.5], "range": [0.6, 0.5, 0.4], "range_without_RPBE": [0.2, 0.2, 0.1]}}, "backward": {"rev-vdW-DF2_zero_point_change_to_the_top_eV": -0.01, "rev-vdW-DF2_prefactor_over_the_top_at_300_°C_per_s": "1.4e+12", "log10_rate_constant_per_s": {"rev-vdW-DF2": [-1.8, 0.7, 2.4], "r²SCAN+rVV10": [-1.8, 0.7, 2.4], "optB88-vdW": [-1.9, 0.6, 2.3], "RPBE": [-2.8, -0.2, 1.7], "range": [1.0, 0.9, 0.7], "range_without_RPBE": [0.1, 0.1, 0.1]}}, "from_the_gas": {"about": "Of an ideal gas that is trapped at every collision, and then either leaves or takes this step, on 15 sites a nm².", "collisions_per_site_and_s_at_10_Pa": [7900.0, 7200.0, 6600.0], "log10_chance_per_collision": {"rev-vdW-DF2": [0.0, 0.0, 0.0], "r²SCAN+rVV10": [0.0, 0.0, 0.0], "optB88-vdW": [0.0, 0.0, 0.0], "RPBE": [0.0, 0.0, 0.0], "range": [0.0, 0.0, 0.0], "range_without_RPBE": [0.0, 0.0, 0.0]}}}, "in_rev-vdW-DF2": {"apart": {"POF3*": "O to 2 Mo; P to 3 Mo; F to 1 Mo (×2)", "PF3*": "F to 1 Mo; P to 2 Mo", "O*": "O to 3 Mo"}, "along_the_path": {"before": {"eV_against_the_top_on_the_structures_mesh": -0.06, "parting_O1–P2_Å": 1.68, "bonded": "O to 2 Mo; P to 3 Mo; F to 1 Mo (×2)"}, "top": {"eV_against_the_top_on_the_structures_mesh": 0.0, "parting_O1–P2_Å": 1.81, "bonded": "O to 2 Mo; P to 2 Mo; F to 1 Mo"}, "after": {"eV_against_the_top_on_the_structures_mesh": -1.06, "parting_O1–P2_Å": 3.11, "bonded": "O to 3 Mo; P to 3 Mo"}}, "at_the_top": {"bonds_to_the_slab_Å": {"O1–Mo(s)": [2.09, 2.19], "P2–Mo(s)": [2.36, 2.96], "F3–Mo(s)": [2.4]}, "own_bonds_Å": {"O1–P2": 1.81, "P2–F3": 1.74, "P2–F4": 1.61, "P2–F5": 1.57}, "bader_charge_e": -1.26, "bader_charges_e": {"O1": -1.2, "P2": 2.32, "F3": -0.78, "F4": -0.81, "F5": -0.79}, "work_function_eV": {"clean": 4.84, "with_it": 5.13}, "d_band_centre_of_the_bonded_atoms_when_clean_eV": -0.21, "largest_move_of_a_slab_atom_Å": 0.12, "wavenumbers_cm-1": "82i 66 93 140 146 208 247 311 355 372 435 487 536 742 839", "structure_Å": "O1 0.00 0.00 1.61; P2 -1.09 1.33 2.16; F3 -2.15 2.69 2.45; F4 0.15 2.23 2.67; F5 -1.47 0.66 3.53; Mo(s) -1.42 0.43 0.01; Mo(s) 1.39 0.36 0.09; Mo(s) -2.34 3.02 0.07"}}, "notes": ["No barrier was sought between the gas and its adsorbed state."], "run_times": ["a search for a fragment's poses with the learned potential PET-MAD (69 atoms): 546 s on 16 vCPUs (AMD EPYC).", "a search for a step's saddles with the learned potential PET-MAD (69 atoms): 1,545 s on 16 vCPUs (AMD EPYC).", "rev-vdW-DF2 search for a saddle and its ends in our DFT code, with the learned potential PET-MAD choosing the steps, 2 runs (69 atoms): 541 to 665 s each on 16 vCPUs (AMD EPYC).", "rev-vdW-DF2 relaxation of a slab in our DFT code (64 atoms): 29 s on 16 vCPUs (AMD EPYC).", "rev-vdW-DF2 single point on a slab in our DFT code, with a search for lower electronic states, 3 runs (64 to 69 atoms): 19 to 400 s each on 16 vCPUs (AMD EPYC).", "r²SCAN+rVV10 single point on a slab in our DFT code, with a search for lower electronic states, 2 runs (64 to 69 atoms): 123 to 201 s each on 16 vCPUs (AMD EPYC).", "optB88-vdW single point on a slab in our DFT code, with a search for lower electronic states, 2 runs (64 to 69 atoms): 37 to 82 s each on 16 vCPUs (AMD EPYC).", "RPBE single point on a slab in our DFT code, with a search for lower electronic states, 2 runs (64 to 69 atoms): 32 to 58 s each on 16 vCPUs (AMD EPYC).", "searches for saddles and their ends with a learned potential, and not DFT (69 atoms): 31 s on one shared H100.", "rev-vdW-DF2 force constants of an adsorbate by finite differences in our DFT code (69 atoms): 484 s on 16 vCPUs (AMD EPYC)."]}